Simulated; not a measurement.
{"formula": "InGa7O12", "space_group": "P-1", "property": "band gap", "method": {"name": "HSE06, without phonons or spin–orbit coupling, but for the values that name the coupling", "program": "dft", "known_error": "In our tests on 31 oxides and halides of Zn, Cd, Ga, In, Ge, Sn or Sb, HSE06's gap was nearly always narrower than the measured one, by 0.55 eV on average."}, "notes": ["Whether the gap is direct is left open, since the calculated cell is nearly 4 copies of a smaller one, whose bands it folds together."], "values": {"band_gap_eV": 3.94, "gap_type": null, "least_direct_gap_eV": null, "band_gap_with_spin_orbit_eV": 3.94}, "structure": {"cell": {"a": 7.648, "b": 7.747, "c": 8.508, "alpha": 72.23, "beta": 75.52, "gamma": 67.08}, "sites": [["In", "2i", 0.0227, 0.2895, 0.2882], ["Ga", "2i", 0.0923, 0.0959, 0.7071], ["Ga", "2i", 0.1645, 0.6662, 0.0469], ["Ga", "2i", 0.2274, 0.4593, 0.4589], ["Ga", "2i", 0.2801, 0.0402, 0.0355], ["Ga", "2i", 0.3498, 0.8414, 0.4509], ["Ga", "2i", 0.4175, 0.4071, 0.7948], ["Ga", "2i", 0.4774, 0.2107, 0.2099], ["O", "2i", 0.0352, 0.3173, 0.536], ["O", "2i", 0.0561, 0.2724, 0.0384], ["O", "2i", 0.1259, 0.8711, 0.1334], ["O", "2i", 0.1369, 0.8988, 0.6093], ["O", "2i", 0.2163, 0.4606, 0.6877], ["O", "2i", 0.2259, 0.4456, 0.2201], ["O", "2i", 0.3023, 0.0197, 0.8104], ["O", "2i", 0.3021, 0.0537, 0.2687], ["O", "2i", 0.3708, 0.6182, 0.8786], ["O", "2i", 0.3724, 0.6361, 0.3702], ["O", "2i", 0.4452, 0.2248, 0.4411], ["O", "2i", 0.4649, 0.1912, 0.973]], "relaxed_in": "r²SCAN", "starting_structure": "an ordered model of a disordered alloy, made by putting other elements into a structure from the Materials Project or the Crystallography Open Database and relaxing it with the learned potential PET-OMat"}, "ground_state": {"method": "r²SCAN", "program": "dft", "energy_above_hull_meV_per_atom": 7, "band_gap_eV": 2.79, "magnetic_order": "none"}, "notes_on_the_results": {"notes": ["Spin–orbit coupling doesn't change the gap in r²SCAN on this structure, and so is taken not to change HSE06's."]}, "run_times": {"this_property": ["HSE06 single point with band energies (40 atoms, 3×3×3 k-mesh, bands at 7 k-points): 36 s on 32 vCPUs (AMD EPYC).", "r²SCAN+SOC single point with band energies (40 atoms, 3×3×3 k-mesh, with a search for the band edges over many further k-points): 44 s on 16 vCPUs (AMD EPYC).", "Together these used 31 vCPU-minutes.", "Of these, the runs added for a study of the band edges with spin–orbit coupling (methods run: r²SCAN+SOC) used 12 vCPU-minutes.", "A calculation may also rest on runs that weren't added for it."]}}